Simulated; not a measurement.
{"formula": "Ba2Y2O5", "space_group": "C2/m", "property": "point defect", "of": {"defect": "interstitial O"}, "method": {"name": "r²SCAN supercell at one k-point, searched from several starting structures in PBEsol, relaxed in VASP, given its energies by single points in our DFT code, corrected for its size, and set against HSE06's band edges", "program": "VASP 6.6.1 for the supercells' structures, with our DFT code for their energies, our DFT code for the band edges and the permittivity, and pydefect 0.10.1 for the correction", "known_error": "This sort of defect wasn't checked systematically, but donors' levels deeper than 0.1 eV were 0.4 eV from measured ones on average, and anion vacancies' 0.6 eV; formation energies were 0.5 eV off for Schottky and Frenkel pairs, nearly all in halides, and a like calculation of neutral oxygen vacancies was 0.8 eV off. All those tests but the oxygen vacancies' had VASP's energies for the supercells, and not our DFT code's. The cells weren't relaxed again in our DFT code, which would usually change the energies only slightly. A capture's relaxation and emission peak are more sensitive to that."}, "notes": ["Charges from 0 to −2 were calculated, in a supercell of 72 atoms whose images lie 11.1 Å apart. There, at one mean-value k-point, away from Γ, VASP relaxed eleven defect structures with PBEsol, and then, with r²SCAN, the best at each charge that the defect held. A relaxation stops, often at its first step in the second functional, once it is predicted to gain under 4 meV more in the first or 8 meV in the second, and that gain is counted. One that runs out of steps may have up to 50 meV left. The size correction (after Kumagai and Oba) uses a static permittivity of 13.9 to 19.9 by axis.", "The remaining notes are on the crystal's structure and ground state.", "The gap in r²SCAN is typically 20 to 30% too narrow, by our tests."], "caution": "Some of these results are doubtful; see the notes after them.", "structure": {"cell": {"a": 12.346, "b": 4.299, "c": 7.082, "beta": 123.71}, "sites": [["Ba", "4i", 0.3702, 0, 0.0214], ["Y", "4i", 0.1125, 0, 0.4132], ["O", "2a", 0, 0, 0], ["O", "4i", 0.1133, 0, 0.7265], ["O", "4i", 0.3442, 0, 0.6188]], "relaxed_in": "r²SCAN", "starting_structure": "a calculated one from the Alexandria database"}, "values": {"host_band_gap_eV": 4.35, "stable_charges": [0, -1, -2], "further_charges_may_be_stable": true, "transition_levels": [{"charges": "0/-1", "above_valence_band_eV": 1.8, "below_conduction_band_eV": 2.55}, {"charges": "-1/-2", "above_valence_band_eV": 1.94, "below_conduction_band_eV": 2.41}], "formation_energy_with_fermi_level_at_valence_band_top_eV": {"0": 1.39, "-1": 3.19, "-2": 5.13}, "formation_energy_with_fermi_level_in_mid_gap_eV": 0.79, "growth_for_these_energies": {"favours_the_defect": "most", "chemical_potentials_from_elements_at_0_K_eV": {"O": -1.1}, "in_equilibrium_with": ["the phases into which the crystal would decompose, in its place", "O₂ gas at 1000 K and 1 bar"]}, "opposite_growth": {"chemical_potentials_from_elements_at_0_K_eV": {"O": -5.46}, "in_equilibrium_with": ["the phases into which the crystal would decompose, in its place", "solid BaO from the Materials Project", "solid Ba₂O from our own calculations"], "adds_to_formation_energy_eV": 4.36}, "unpaired_electrons": {"0": 0, "-1": 1, "-2": 0}, "capture_of_a_carrier": {"charge_before": -1, "captures": "electron", "zero_phonon_line_eV": 2.41, "relaxation_energy_eV": 1.48, "mean_phonon_energy_meV": 62, "huang_rhys_factor": 24.0, "classical_barrier_to_nonradiative_capture_eV": 0.15, "emission_peak_if_radiative_eV": 0.93, "emission_width_at_300_K_eV": 0.78}}, "ground_state": {"method": "r²SCAN", "program": "our DFT code", "energy_above_hull_meV_per_atom": 56, "magnetic_order": "none"}, "notes_on_the_results": {"notes": ["Aligned by the mean electrostatic potential, HSE06's valence-band top lies 0.74 eV below r²SCAN's, and its conduction-band bottom 0.34 eV above r²SCAN's, whose gap is 3.28 eV with the supercell's settings. Unless it is said below, a deep level stays put while those edges move, so its depth changes by that edge's shift.", "The formation energies and levels are from single points in our DFT code with r²SCAN, at the same k-point, on the structures that VASP relaxed: the perfect cell's and the defect's at charges of 0, −1 and −2. The elements' energies are our DFT code's too, as the chemical potentials are. The structures, the spins, the orbitals that decide which states count and the relaxation that follows a capture are VASP's. So are r²SCAN's own gap and band edges above.", "At a charge of −2, it has 3 Y at 2.42 to 2.60 Å, 6 O at 2.51 to 2.95 Å and 3 Ba at 2.61 to 2.73 Å. At a charge of −1, with one unpaired electron and 88% of the atoms' spin on two O, it has 1 O at 2.13 Å and 2 Y at 2.41 to 2.60 Å. At a charge of 0, it has 1 O at 1.52 Å.", "These energies put the crystal 56 meV per atom above its competing phases of other formulas, so it is taken as level with them, which narrows the chemical potentials' range or fixes them. From its element at 0 K, whatever else that would form, it costs 1.10 eV less.", "At a charge of −1 the defect can capture an electron from the conduction-band bottom, which frees 2.41 eV. The atoms then move, by 3.3 amu^½ Å in mass-weighted distance, and give 1.48 eV to phonons, so the emission peaks at 0.93 eV. Of that relaxation, 0.35 eV is the correction for the cell's size, mostly for the ions' polarisation beyond it. The motion and its forces are only those within the cell. By the forces that set off that motion, the phonons' mean energy is 62 meV, and so the Huang–Rhys factor is 24. That makes the band 0.71 eV wide at half its height in the cold, and 0.78 eV at 300 K. The two states' parabolas cross 0.15 eV up, which is the classical barrier to capture without light. Any error in HSE06's gap passes into these energies. Stiff modes rule the phonons' mean energy, so the Huang–Rhys factor is a lower bound. In our tests in GaN, this method's emission peaks were 0.15 to 0.9 eV too low.", "No run was made at a positive charge, since the search stops where PBEsol shows no level of the defect's own for more holes, so such a state isn't ruled out.", "O₂ is taken as no richer than at 1000 K and 1 bar, and all else is at 0 K. With the Fermi level less than 1.78 eV below the conduction-band bottom its energy is below zero, so it would form until it had pushed the Fermi level back. No growth is in equilibrium with so unstable a crystal. Its own atoms' chemical potentials are on average 0.06 eV higher than those that are used, and one element's may be many times that, which would shift the formation energies, but not the levels.", "The charge −1 is stable by only 0.07 eV, which is within this method's error, so it may not be stable at all. Each charge's spin was chosen at a k-point that splits degenerate levels, and in PBEsol unless another came close there, so a higher one may be the true one. Only its likeliest places were calculated, so a lower one may have been missed. Only the nearest neighbours are listed, so longer bonds may be left out. HSE06 often makes so wide a gap too narrow, by a few tenths of an eV or, in the widest, by over 2 eV, so levels may lie further from one edge or both than is given, and one just inside the true gap may be missed. The edges' error also passes into the formation energies of charged states, and of those with a shallow or localised carrier.", "The remaining notes are on the crystal's structure and ground state.", "Another structure of this formula, one built by analogy in space group Pbam, lies 5 meV per atom below the crystal."]}, "run_times": {"this_property": ["Our DFT code, r²SCAN single point, 5 runs: from 7 s (9 atoms, 72 k-points) to 1.9 min (73 atoms, 1 k-point, spin-polarised, charged cell) on 4 vCPUs (Intel Xeon), summing to 4.1 min.", "Our DFT code, HSE06 single point with band energies (9 atoms, 36 k-points, bands at 3 k-points): 29 s on 16 vCPUs (AMD EPYC).", "Our DFT code, r²SCAN single point with band energies (9 atoms, 135 k-points, bands at 4 k-points): 6 s on 4 vCPUs (AMD EPYC 9R45).", "Our DFT code, r²SCAN DFPT Γ-point phonons, permittivity and Born charges with their ground state (9 atoms, 72 k-points, further k-points of its own for the field's response): 19 s on 16 vCPUs (AMD EPYC).", "pydefect, finite-size charge corrections, 8 runs: 2 to 3 s each on 4 vCPUs, summing to 17 s.", "Its runs, timed or not, include those on the perfect crystal, and any on an element, but not those behind its hull of competing phases."]}}